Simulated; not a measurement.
{"material": "amorphous Ta₀.₇Si₀.₃O₂.₃₅ on 4H-SiC", "family": "amorphous insulators on GaN and silicon carbide", "design": {"channel": "4H-SiC", "host": "Ta", "guest": "Si", "share": 0.3, "nitrogen": 0}, "what": "one periodic stack of amorphous Ta₀.₇Si₀.₃O₂.₃₅ and 4H-SiC(0001), with two interfaces", "formula": "Ta20C120H24O80Si129", "method": "Quenched from the melt with the learned potential PET-MAD, and partly relaxed in r²SCAN with the channel's inner planes held. The barriers use this stack's line-up, HSE06 edges for the channel, and dielectric-dependent PBE0 edges for the vibrating glass. The channel is two mirrored halves, whose backs are capped with hydrogen and face each other across a gap.", "check_against_measurements": {"summary": "Barriers for holes were compared with 18 photoemission values from three groups, mostly of simple oxides on GaN. A change of insulator within one group's values was 0.63 eV off, against 1.03 eV for predicting no change, but among the metal oxides alone it was hardly better than predicting no change. Barriers for electrons failed the same check (1.6 eV off, no better than no change), and oxynitrides, the interface's own dipole and the other properties are unchecked.", "properties": {"barrier for holes": {"bar": "missed, with an error in a change of 0.63 eV, where 0.5 was allowed and predicting no change gives 1.03", "least_change_taken_as_resolved": "0.65 eV"}}, "failed": {"barrier for electrons": "an error in a change of 1.63 eV, against a bar of 0.50 and 1.60 for predicting no change"}}, "known_limit": "Against 12 measured cases on GaN and SiC, ten of this method's conduction edges were within about 0.8 eV, as often high as low. MgO's was about 3 eV too low, and that of an oxide of Al and Ti 1.5 eV too high. So a change in the barrier for electrons between insulators was no better than predicting none.", "caveats": ["By our own rule, a cell is partly crystallised if its cations' strongest Bragg peak is over half a perfect crystal's. Glassy ones have 0.15 to 0.4 of it, and some lie between.", "The hybrid's gaps of these glasses can miss those of real films by about 2 eV either way. Silica's is 9.9 eV against a measured 8.9 (Afanas'ev and Stesmans, 2000), and MgO's barriers on GaN are 2.3 eV for holes and 0.1 for electrons, against a measured 1.2 and 2.8 (Supardan and colleagues, 2019)."], "quench_ps": 13.8, "partly_crystallised": false, "strongest_bragg_peak_of_the_cations": 0.231, "barriers_ev": {"electrons": 0.557, "holes": 2.49}, "r2scan_gap_at_one_k_point_ev": 2.615, "largest_force_left_ev_angstrom": 0.523, "structure_from_learned_potential": {"lattice_angstrom": [[9.228, 5.328, 0.0], [-9.228, 5.328, 0.0], [0.0, 0.0, 45.443]], "sites_fractional": [["Si", 0.004, 0.5095, 0.6027], ["Si", 0.1679, 0.8369, 0.6013], ["Si", 0.9977, 0.0058, 0.6034], ["Si", 0.1729, 0.3393, 0.6034], ["Si", 0.3312, 0.6706, 0.6031], ["Si", 0.3322, 0.1689, 0.6015], ["Si", 0.5034, 0.5058, 0.6018], ["Si", 0.6678, 0.8397, 0.6029], ["Si", 0.4957, 0.0093, 0.6065], ["Si", 0.6725, 0.3371, 0.6059], ["Si", 0.8305, 0.6715, 0.6037], ["Si", 0.8339, 0.1693, 0.6024], ["C", 0.1682, 0.6707, 0.5873], ["C", 0.3334, 0.0036, 0.5885], ["C", 0.1659, 0.1704, 0.5891], ["C", 0.3361, 0.5059, 0.589], ["C", 0.499, 0.8407, 0.5915], ["C", 0.5043, 0.3371, 0.5903], ["C", 0.667, 0.6725, 0.5885], ["C", 0.8327, 0.0036, 0.5883], ["C", 0.6656, 0.1698, 0.5905], ["C", 0.8336, 0.5043, 0.5904], ["C", 0.9993, 0.8377, 0.5902], ["C", 0.0031, 0.339, 0.5904], ["Si", 0.1669, 0.667, 0.5469], ["Si", 0.3339, 0.0003, 0.5475], ["Si", 0.1661, 0.1671, 0.5476], ["Si", 0.3336, 0.5012, 0.5476], ["Si", 0.4997, 0.8353, 0.5486], ["Si", 0.5016, 0.334, 0.5481], ["Si", 0.6668, 0.6678, 0.5474], ["Si", 0.8331, 0.0003, 0.5474], ["Si", 0.6657, 0.1669, 0.5484], ["Si", 0.8328, 0.5003, 0.5482], ["Si", 0.9995, 0.834, 0.548], ["Si", 0.0008, 0.3344, 0.5481], ["C", 0.1667, 0.5, 0.5339], ["C", 0.3333, 0.8333, 0.5339], ["C", 0.1667, 1.0, 0.5339], ["C", 0.3333, 0.3333, 0.5339], ["C", 0.5, 0.6667, 0.5339], ["C", 0.5, 0.1667, 0.5339], ["C", 0.6667, 0.5, 0.5339], ["C", 0.8333, 0.8333, 0.5339], ["C", 0.6667, 1.0, 0.5339], ["C", 0.8333, 0.3333, 0.5339], ["C", 0.0, 0.6667, 0.5339], ["C", 0.0, 0.1667, 0.5339], ["Si", 0.1667, 0.5, 0.4922], ["Si", 0.3333, 0.8333, 0.4922], ["Si", 0.1667, 1.0, 0.4922], ["Si", 0.3333, 0.3333, 0.4922], ["Si", 0.5, 0.6667, 0.4922], ["Si", 0.5, 0.1667, 0.4922], ["Si", 0.6667, 0.5, 0.4922], ["Si", 0.8333, 0.8333, 0.4922], ["Si", 0.6667, 1.0, 0.4922], ["Si", 0.8333, 0.3333, 0.4922], ["Si", 0.0, 0.6667, 0.4922], ["Si", 0.0, 0.1667, 0.4922], ["C", 0.1667, 0.6667, 0.4784], ["C", 0.3333, 0.0, 0.4784], ["C", 0.1667, 0.1667, 0.4784], ["C", 0.3333, 0.5, 0.4784], ["C", 0.5, 0.8333, 0.4784], ["C", 0.5, 0.3333, 0.4784], ["C", 0.6667, 0.6667, 0.4784], ["C", 0.8333, 0.0, 0.4784], ["C", 0.6667, 0.1667, 0.4784], ["C", 0.8333, 0.5, 0.4784], ["C", 0.0, 0.8333, 0.4784], ["C", 0.0, 0.3333, 0.4784], ["Si", 0.1667, 0.6667, 0.4368], ["Si", 0.3333, 0.0, 0.4368], ["Si", 0.1667, 0.1667, 0.4368], ["Si", 0.3333, 0.5, 0.4368], ["Si", 0.5, 0.8333, 0.4368], ["Si", 0.5, 0.3333, 0.4368], ["Si", 0.6667, 0.6667, 0.4368], ["Si", 0.8333, 0.0, 0.4368], ["Si", 0.6667, 0.1667, 0.4368], ["Si", 0.8333, 0.5, 0.4368], ["Si", 0.0, 0.8333, 0.4368], ["Si", 0.0, 0.3333, 0.4368], ["C", 1.0, 0.5, 0.4231], ["C", 0.1667, 0.8333, 0.4231], ["C", 0.0, 0.0, 0.4231], ["C", 0.1667, 0.3333, 0.4231], ["C", 0.3333, 0.6667, 0.4231], ["C", 0.3333, 0.1667, 0.4231], ["C", 0.5, 0.5, 0.4231], ["C", 0.6667, 0.8333, 0.4231], ["C", 0.5, 1.0, 0.4231], ["C", 0.6667, 0.3333, 0.4231], ["C", 0.8333, 0.6667, 0.4231], ["C", 0.8333, 0.1667, 0.4231], ["Si", 1.0, 0.5, 0.3814], ["Si", 0.1667, 0.8333, 0.3814], ["Si", 0.0, 0.0, 0.3814], ["Si", 0.1667, 0.3333, 0.3814], ["Si", 0.3333, 0.6667, 0.3814], ["Si", 0.3333, 0.1667, 0.3814], ["Si", 0.5, 0.5, 0.3814], ["Si", 0.6667, 0.8333, 0.3814], ["Si", 0.5, 1.0, 0.3814], ["Si", 0.6667, 0.3333, 0.3814], ["Si", 0.8333, 0.6667, 0.3814], ["Si", 0.8333, 0.1667, 0.3814], ["C", 0.1667, 0.6667, 0.3675], ["C", 0.3333, 0.0, 0.3675], ["C", 0.1667, 0.1667, 0.3675], ["C", 0.3333, 0.5, 0.3675], ["C", 0.5, 0.8333, 0.3675], ["C", 0.5, 0.3333, 0.3675], ["C", 0.6667, 0.6667, 0.3675], ["C", 0.8333, 0.0, 0.3675], ["C", 0.6667, 0.1667, 0.3675], ["C", 0.8333, 0.5, 0.3675], ["C", 0.0, 0.8333, 0.3675], ["C", 0.0, 0.3333, 0.3675], ["H", 0.1667, 0.6667, 0.344], ["H", 0.3333, 0.0, 0.344], ["H", 0.1667, 0.1667, 0.344], ["H", 0.3333, 0.5, 0.344], ["H", 0.5, 0.8333, 0.344], ["H", 0.5, 0.3333, 0.344], ["H", 0.6667, 0.6667, 0.344], ["H", 0.8333, 0.0, 0.344], ["H", 0.6667, 0.1667, 0.344], ["H", 0.8333, 0.5, 0.344], ["H", 0.0, 0.8333, 0.344], ["H", 0.0, 0.3333, 0.344], ["Si", 0.0018, 0.4983, 0.0027], ["Si", 0.1584, 0.8325, 0.9982], ["Si", 0.0038, 0.0058, 0.0018], ["Si", 0.1684, 0.3298, 0.0002], ["Si", 0.331, 0.6588, 0.9981], ["Si", 0.3366, 0.1681, 0.0012], ["Si", 0.501, 0.5039, 0.9998], ["Si", 0.6752, 0.8345, 0.9971], ["Si", 0.501, 0.9992, 0.9996], ["Si", 0.6736, 0.3357, 0.9984], ["Si", 0.8327, 0.6647, 0.0022], ["Si", 0.8296, 0.1674, 0.9981], ["C", 0.1693, 0.6699, 0.0125], ["C", 0.3308, 0.9964, 0.0125], ["C", 0.1707, 0.1681, 0.0158], ["C", 0.3323, 0.4973, 0.0142], ["C", 0.5013, 0.8295, 0.0112], ["C", 0.5055, 0.3366, 0.0123], ["C", 0.6674, 0.6673, 0.014], ["C", 0.8344, 0.0032, 0.013], ["C", 0.6657, 0.1672, 0.0138], ["C", 0.8346, 0.4991, 0.0149], ["C", 0.9983, 0.8348, 0.0145], ["C", 0.0006, 0.3297, 0.0135], ["Si", 0.168, 0.6682, 0.0549], ["Si", 0.3324, 0.9988, 0.0549], ["Si", 0.1674, 0.1673, 0.0563], ["Si", 0.333, 0.4995, 0.0554], ["Si", 0.5005, 0.8323, 0.0542], ["Si", 0.5015, 0.3342, 0.0548], ["Si", 0.6665, 0.6672, 0.0554], ["Si", 0.8329, 0.0006, 0.0549], ["Si", 0.6667, 0.167, 0.0551], ["Si", 0.8328, 0.4992, 0.0559], ["Si", 0.0, 0.8338, 0.0558], ["Si", 0.9998, 0.3318, 0.0553], ["C", 0.1667, 0.5, 0.0691], ["C", 0.3333, 0.8333, 0.0691], ["C", 0.1667, 1.0, 0.0691], ["C", 0.3333, 0.3333, 0.0691], ["C", 0.5, 0.6667, 0.0691], ["C", 0.5, 0.1667, 0.0691], ["C", 0.6667, 0.5, 0.0691], ["C", 0.8333, 0.8333, 0.0691], ["C", 0.6667, 1.0, 0.0691], ["C", 0.8333, 0.3333, 0.0691], ["C", 0.0, 0.6667, 0.0691], ["C", 0.0, 0.1667, 0.0691], ["Si", 0.1667, 0.5, 0.1108], ["Si", 0.3333, 0.8333, 0.1108], ["Si", 0.1667, 1.0, 0.1108], ["Si", 0.3333, 0.3333, 0.1108], ["Si", 0.5, 0.6667, 0.1108], ["Si", 0.5, 0.1667, 0.1108], ["Si", 0.6667, 0.5, 0.1108], ["Si", 0.8333, 0.8333, 0.1108], ["Si", 0.6667, 1.0, 0.1108], ["Si", 0.8333, 0.3333, 0.1108], ["Si", 0.0, 0.6667, 0.1108], ["Si", 0.0, 0.1667, 0.1108], ["C", 0.1667, 0.6667, 0.1247], ["C", 0.3333, 0.0, 0.1247], ["C", 0.1667, 0.1667, 0.1247], ["C", 0.3333, 0.5, 0.1247], ["C", 0.5, 0.8333, 0.1247], ["C", 0.5, 0.3333, 0.1247], ["C", 0.6667, 0.6667, 0.1247], ["C", 0.8333, 0.0, 0.1247], ["C", 0.6667, 0.1667, 0.1247], ["C", 0.8333, 0.5, 0.1247], ["C", 0.0, 0.8333, 0.1247], ["C", 0.0, 0.3333, 0.1247], ["Si", 0.1667, 0.6667, 0.1662], ["Si", 0.3333, 0.0, 0.1662], ["Si", 0.1667, 0.1667, 0.1662], ["Si", 0.3333, 0.5, 0.1662], ["Si", 0.5, 0.8333, 0.1662], ["Si", 0.5, 0.3333, 0.1662], ["Si", 0.6667, 0.6667, 0.1662], ["Si", 0.8333, 0.0, 0.1662], ["Si", 0.6667, 0.1667, 0.1662], ["Si", 0.8333, 0.5, 0.1662], ["Si", 0.0, 0.8333, 0.1662], ["Si", 0.0, 0.3333, 0.1662], ["C", 1.0, 0.5, 0.18], ["C", 0.1667, 0.8333, 0.18], ["C", 0.0, 0.0, 0.18], ["C", 0.1667, 0.3333, 0.18], ["C", 0.3333, 0.6667, 0.18], ["C", 0.3333, 0.1667, 0.18], ["C", 0.5, 0.5, 0.18], ["C", 0.6667, 0.8333, 0.18], ["C", 0.5, 1.0, 0.18], ["C", 0.6667, 0.3333, 0.18], ["C", 0.8333, 0.6667, 0.18], ["C", 0.8333, 0.1667, 0.18], ["Si", 1.0, 0.5, 0.2216], ["Si", 0.1667, 0.8333, 0.2216], ["Si", 0.0, 0.0, 0.2216], ["Si", 0.1667, 0.3333, 0.2216], ["Si", 0.3333, 0.6667, 0.2216], ["Si", 0.3333, 0.1667, 0.2216], ["Si", 0.5, 0.5, 0.2216], ["Si", 0.6667, 0.8333, 0.2216], ["Si", 0.5, 1.0, 0.2216], ["Si", 0.6667, 0.3333, 0.2216], ["Si", 0.8333, 0.6667, 0.2216], ["Si", 0.8333, 0.1667, 0.2216], ["C", 0.1667, 0.6667, 0.2355], ["C", 0.3333, 0.0, 0.2355], ["C", 0.1667, 0.1667, 0.2355], ["C", 0.3333, 0.5, 0.2355], ["C", 0.5, 0.8333, 0.2355], ["C", 0.5, 0.3333, 0.2355], ["C", 0.6667, 0.6667, 0.2355], ["C", 0.8333, 0.0, 0.2355], ["C", 0.6667, 0.1667, 0.2355], ["C", 0.8333, 0.5, 0.2355], ["C", 0.0, 0.8333, 0.2355], ["C", 0.0, 0.3333, 0.2355], ["H", 0.1667, 0.6667, 0.2591], ["H", 0.3333, 0.0, 0.2591], ["H", 0.1667, 0.1667, 0.2591], ["H", 0.3333, 0.5, 0.2591], ["H", 0.5, 0.8333, 0.2591], ["H", 0.5, 0.3333, 0.2591], ["H", 0.6667, 0.6667, 0.2591], ["H", 0.8333, 0.0, 0.2591], ["H", 0.6667, 0.1667, 0.2591], ["H", 0.8333, 0.5, 0.2591], ["H", 0.0, 0.8333, 0.2591], ["H", 0.0, 0.3333, 0.2591], ["O", 0.4779, 0.0302, 0.6424], ["O", 0.4759, 0.0872, 0.9096], ["O", 0.7888, 0.8635, 0.6884], ["Ta", 0.6763, 0.6884, 0.6672], ["O", 0.9519, 0.2594, 0.7922], ["O", 0.833, 0.1627, 0.638], ["O", 0.7192, 0.589, 0.6961], ["O", 0.7595, 0.8774, 0.8764], ["O", 0.9585, 0.3683, 0.6817], ["O", 0.2802, 0.6761, 0.8697], ["O", 0.7148, 0.9981, 0.8215], ["Ta", 0.8597, 0.041, 0.6681], ["O", 0.015, 0.1642, 0.6923], ["O", 0.4898, 0.6115, 0.6846], ["Ta", 0.136, 0.3653, 0.7732], ["O", 0.1443, 0.9778, 0.7415], ["Si", 0.2269, 0.1062, 0.7649], ["Ta", 0.7097, 0.8178, 0.9172], ["O", 0.3297, 0.1617, 0.6368], ["O", 0.7898, 0.9825, 0.766], ["O", 0.3755, 0.2818, 0.685], ["O", 0.4166, 0.7444, 0.8075], ["Ta", 0.1351, 0.6743, 0.8922], ["O", 0.1918, 0.1314, 0.9172], ["O", 0.2963, 0.8482, 0.7506], ["Ta", 0.754, 0.286, 0.6795], ["O", 0.2039, 0.3508, 0.6389], ["O", 0.9405, 0.9097, 0.8317], ["O", 0.2047, 0.2445, 0.7587], ["Ta", 0.4861, 0.4787, 0.8787], ["O", 0.0007, 0.4916, 0.9672], ["O", 0.402, 0.1578, 0.7592], ["Ta", 0.1767, 0.8438, 0.717], ["O", 0.5349, 0.6653, 0.8482], ["O", 0.2719, 0.439, 0.8047], ["Ta", 0.3842, 0.101, 0.672], ["O", 0.215, 0.0338, 0.8556], ["O", 0.0038, 0.6364, 0.8616], ["Ta", 0.6937, 0.4259, 0.8064], ["O", 0.7022, 0.1927, 0.7493], ["Si", 0.4132, 0.5746, 0.941], ["O", 0.3968, 0.9622, 0.7056], ["Ta", 0.8839, 0.4522, 0.9345], ["O", 0.7009, 0.3476, 0.9621], ["O", 0.2204, 0.4362, 0.6973], ["O", 0.8076, 0.6724, 0.6392], ["Ta", 0.5027, 0.0784, 0.7403], ["O", 0.6937, 0.996, 0.9152], ["O", 0.5573, 0.2059, 0.6984], ["O", 0.3052, 0.6648, 0.6394], ["O", 0.5956, 0.4508, 0.8368], ["O", 0.5325, 0.9746, 0.7727], ["Si", 0.9661, 0.7707, 0.9437], ["O", 0.4983, 0.5241, 0.9642], ["O", 0.0328, 0.0287, 0.9661], ["Ta", 0.6438, 0.1164, 0.9327], ["O", 0.8892, 0.5606, 0.81], ["O", 0.9801, 0.0152, 0.6389], ["O", 0.9488, 0.6457, 0.9194], ["O", 0.0199, 0.3297, 0.7375], ["O", 0.6917, 0.3347, 0.6426], ["Ta", 0.7983, 0.5728, 0.7319], ["Si", 0.0443, 0.6461, 0.8267], ["Ta", 0.7511, 0.1208, 0.7855], ["O", 0.7692, 0.2942, 0.9106], ["O", 0.6836, 0.2469, 0.8072], ["O", 0.1237, 0.8149, 0.8178], ["O", 0.7946, 0.7445, 0.7453], ["O", 0.1202, 0.8264, 0.9619], ["O", 0.0233, 0.5415, 0.6382], ["O", 0.1748, 0.3077, 0.9637], ["Si", 0.7142, 0.8056, 0.7649], ["O", 0.5097, 0.5159, 0.6381], ["Si", 0.1105, 0.9568, 0.8269], ["O", 0.7925, 0.4125, 0.7123], ["Si", 0.1678, 0.6802, 0.6525], ["O", 0.8397, 0.6591, 0.9662], ["O", 0.6993, 0.7438, 0.7982], ["Ta", 0.733, 0.845, 0.836], ["O", 0.0009, 0.6826, 0.732], ["O", 0.2361, 0.5659, 0.7594], ["O", 0.9078, 0.8562, 0.9244], ["O", 0.6775, 0.8436, 0.6391], ["Si", 0.0509, 0.326, 0.7034], ["Ta", 0.3464, 0.425, 0.6702], ["O", 0.1676, 0.7046, 0.6871], ["O", 0.3235, 0.1698, 0.9653], ["Ta", 0.3219, 0.5807, 0.836], ["O", 0.1368, 0.5689, 0.8207], ["O", 0.5494, 0.7454, 0.7512], ["O", 0.1942, 0.9754, 0.6852], ["O", 0.7041, 0.8369, 0.9623], ["O", 0.3692, 0.4593, 0.9142], ["O", 0.4422, 0.284, 0.8829], ["O", 0.5104, 0.0111, 0.964], ["O", 0.1766, 0.8236, 0.6369], ["O", 0.0581, 0.493, 0.9124], ["O", 0.1802, 0.0643, 0.7988], ["Ta", 0.31, 0.0857, 0.8934], ["Ta", 0.3919, 0.7509, 0.7681], ["O", 0.2103, 0.8702, 0.9021], ["O", 0.651, 0.6194, 0.8998], ["O", 0.3147, 0.6195, 0.9625], ["O", 0.3048, 0.4306, 0.8601], ["O", 0.7323, 0.1012, 0.688], ["Si", 0.1791, 0.1642, 0.9516], ["O", 0.5047, 0.7253, 0.9231], ["O", 0.8102, 0.1719, 0.9625], ["O", 0.6782, 0.4656, 0.7661]]}, "structure_after_r2scan": {"lattice_angstrom": [[9.228, 5.328, 0.0], [-9.228, 5.328, 0.0], [0.0, 0.0, 45.443]], "sites_fractional": [["Si", 0.001, 0.5049, 0.6025], ["Si", 0.165, 0.8323, 0.6014], ["Si", 0.9961, 0.0026, 0.603], ["Si", 0.1702, 0.3359, 0.6032], ["Si", 0.3288, 0.6666, 0.6028], ["Si", 0.3288, 0.1648, 0.6009], ["Si", 0.5005, 0.5013, 0.6016], ["Si", 0.6655, 0.8357, 0.603], ["Si", 0.4933, 0.0045, 0.6057], ["Si", 0.6696, 0.3329, 0.6052], ["Si", 0.8282, 0.6672, 0.6036], ["Si", 0.8308, 0.1658, 0.6029], ["C", 0.1656, 0.6671, 0.5873], ["C", 0.3305, 0.9995, 0.5884], ["C", 0.1637, 0.1676, 0.5888], ["C", 0.3339, 0.5027, 0.589], ["C", 0.4972, 0.8367, 0.5915], ["C", 0.5014, 0.333, 0.5901], ["C", 0.6647, 0.6689, 0.5886], ["C", 0.8304, 0.0007, 0.5885], ["C", 0.6637, 0.1662, 0.5902], ["C", 0.8315, 0.5009, 0.5902], ["C", 0.9973, 0.8343, 0.5903], ["C", 0.0002, 0.335, 0.5907], ["Si", 0.1665, 0.6665, 0.5469], ["Si", 0.3333, 0.9995, 0.5474], ["Si", 0.1656, 0.1666, 0.5475], ["Si", 0.3333, 0.5006, 0.5475], ["Si", 0.4995, 0.8345, 0.5485], ["Si", 0.5011, 0.3333, 0.548], ["Si", 0.6664, 0.6673, 0.5475], ["Si", 0.8326, 0.9999, 0.5475], ["Si", 0.6655, 0.1662, 0.5483], ["Si", 0.8327, 0.4999, 0.5482], ["Si", 0.9992, 0.8334, 0.548], ["Si", 0.0002, 0.3336, 0.5482], ["C", 0.1667, 0.5, 0.5339], ["C", 0.3333, 0.8333, 0.5339], ["C", 0.1667, 1.0, 0.5339], ["C", 0.3333, 0.3333, 0.5339], ["C", 0.5, 0.6667, 0.5339], ["C", 0.5, 0.1667, 0.5339], ["C", 0.6667, 0.5, 0.5339], ["C", 0.8333, 0.8333, 0.5339], ["C", 0.6667, 1.0, 0.5339], ["C", 0.8333, 0.3333, 0.5339], ["C", 0.0, 0.6667, 0.5339], ["C", 0.0, 0.1667, 0.5339], ["Si", 0.1667, 0.5, 0.4922], ["Si", 0.3333, 0.8333, 0.4922], ["Si", 0.1667, 1.0, 0.4922], ["Si", 0.3333, 0.3333, 0.4922], ["Si", 0.5, 0.6667, 0.4922], ["Si", 0.5, 0.1667, 0.4922], ["Si", 0.6667, 0.5, 0.4922], ["Si", 0.8333, 0.8333, 0.4922], ["Si", 0.6667, 1.0, 0.4922], ["Si", 0.8333, 0.3333, 0.4922], ["Si", 0.0, 0.6667, 0.4922], ["Si", 0.0, 0.1667, 0.4922], ["C", 0.1667, 0.6667, 0.4784], ["C", 0.3333, 0.0, 0.4784], ["C", 0.1667, 0.1667, 0.4784], ["C", 0.3333, 0.5, 0.4784], ["C", 0.5, 0.8333, 0.4784], ["C", 0.5, 0.3333, 0.4784], ["C", 0.6667, 0.6667, 0.4784], ["C", 0.8333, 0.0, 0.4784], ["C", 0.6667, 0.1667, 0.4784], ["C", 0.8333, 0.5, 0.4784], ["C", 0.0, 0.8333, 0.4784], ["C", 0.0, 0.3333, 0.4784], ["Si", 0.1667, 0.6667, 0.4368], ["Si", 0.3333, 0.0, 0.4368], ["Si", 0.1667, 0.1667, 0.4368], ["Si", 0.3333, 0.5, 0.4368], ["Si", 0.5, 0.8333, 0.4368], ["Si", 0.5, 0.3333, 0.4368], ["Si", 0.6667, 0.6667, 0.4368], ["Si", 0.8333, 0.0, 0.4368], ["Si", 0.6667, 0.1667, 0.4368], ["Si", 0.8333, 0.5, 0.4368], ["Si", 0.0, 0.8333, 0.4368], ["Si", 0.0, 0.3333, 0.4368], ["C", 1.0, 0.5, 0.4231], ["C", 0.1667, 0.8333, 0.4231], ["C", 0.0, 0.0, 0.4231], ["C", 0.1667, 0.3333, 0.4231], ["C", 0.3333, 0.6667, 0.4231], ["C", 0.3333, 0.1667, 0.4231], ["C", 0.5, 0.5, 0.4231], ["C", 0.6667, 0.8333, 0.4231], ["C", 0.5, 1.0, 0.4231], ["C", 0.6667, 0.3333, 0.4231], ["C", 0.8333, 0.6667, 0.4231], ["C", 0.8333, 0.1667, 0.4231], ["Si", 1.0, 0.5, 0.3814], ["Si", 0.1667, 0.8333, 0.3814], ["Si", 0.0, 0.0, 0.3814], ["Si", 0.1667, 0.3333, 0.3814], ["Si", 0.3333, 0.6667, 0.3814], ["Si", 0.3333, 0.1667, 0.3814], ["Si", 0.5, 0.5, 0.3814], ["Si", 0.6667, 0.8333, 0.3814], ["Si", 0.5, 1.0, 0.3814], ["Si", 0.6667, 0.3333, 0.3814], ["Si", 0.8333, 0.6667, 0.3814], ["Si", 0.8333, 0.1667, 0.3814], ["C", 0.1667, 0.6667, 0.3675], ["C", 0.3333, 0.0, 0.3675], ["C", 0.1667, 0.1667, 0.3675], ["C", 0.3333, 0.5, 0.3675], ["C", 0.5, 0.8333, 0.3675], ["C", 0.5, 0.3333, 0.3675], ["C", 0.6667, 0.6667, 0.3675], ["C", 0.8333, 0.0, 0.3675], ["C", 0.6667, 0.1667, 0.3675], ["C", 0.8333, 0.5, 0.3675], ["C", 0.0, 0.8333, 0.3675], ["C", 0.0, 0.3333, 0.3675], ["H", 0.1667, 0.6667, 0.344], ["H", 0.3333, 0.0, 0.344], ["H", 0.1667, 0.1667, 0.344], ["H", 0.3333, 0.5, 0.344], ["H", 0.5, 0.8333, 0.344], ["H", 0.5, 0.3333, 0.344], ["H", 0.6667, 0.6667, 0.344], ["H", 0.8333, 0.0, 0.344], ["H", 0.6667, 0.1667, 0.344], ["H", 0.8333, 0.5, 0.344], ["H", 0.0, 0.8333, 0.344], ["H", 0.0, 0.3333, 0.344], ["Si", 0.0039, 0.5004, 0.0034], ["Si", 0.1564, 0.8283, 0.9982], ["Si", 0.0025, 0.0019, 0.0016], ["Si", 0.1681, 0.3276, 0.0003], ["Si", 0.3307, 0.6571, 0.9982], ["Si", 0.3355, 0.1663, 0.0006], ["Si", 0.501, 0.5022, 0.0002], ["Si", 0.6745, 0.8322, 0.9966], ["Si", 0.5025, 0.9997, 0.9986], ["Si", 0.6747, 0.3388, 0.9994], ["Si", 0.8317, 0.6642, 0.0032], ["Si", 0.836, 0.1719, 0.9985], ["C", 0.1712, 0.6699, 0.0131], ["C", 0.3317, 0.9955, 0.0116], ["C", 0.1699, 0.1656, 0.0155], ["C", 0.3321, 0.4959, 0.0142], ["C", 0.5015, 0.8298, 0.0104], ["C", 0.5039, 0.3347, 0.0125], ["C", 0.6661, 0.6665, 0.0144], ["C", 0.8342, 0.003, 0.0122], ["C", 0.6676, 0.167, 0.013], ["C", 0.8365, 0.5002, 0.0158], ["C", 0.9987, 0.8338, 0.0149], ["C", 0.003, 0.3312, 0.0142], ["Si", 0.1684, 0.6683, 0.0551], ["Si", 0.3324, 0.9984, 0.0545], ["Si", 0.1673, 0.1668, 0.0561], ["Si", 0.3327, 0.4991, 0.0554], ["Si", 0.5004, 0.8323, 0.0539], ["Si", 0.5009, 0.3338, 0.0549], ["Si", 0.666, 0.667, 0.0555], ["Si", 0.8328, 0.0005, 0.0546], ["Si", 0.667, 0.1667, 0.0548], ["Si", 0.8333, 0.4995, 0.0563], ["Si", 0.0002, 0.8337, 0.0558], ["Si", 0.0005, 0.332, 0.0556], ["C", 0.1667, 0.5, 0.0691], ["C", 0.3333, 0.8333, 0.0691], ["C", 0.1667, 1.0, 0.0691], ["C", 0.3333, 0.3333, 0.0691], ["C", 0.5, 0.6667, 0.0691], ["C", 0.5, 0.1667, 0.0691], ["C", 0.6667, 0.5, 0.0691], ["C", 0.8333, 0.8333, 0.0691], ["C", 0.6667, 1.0, 0.0691], ["C", 0.8333, 0.3333, 0.0691], ["C", 0.0, 0.6667, 0.0691], ["C", 0.0, 0.1667, 0.0691], ["Si", 0.1667, 0.5, 0.1108], ["Si", 0.3333, 0.8333, 0.1108], ["Si", 0.1667, 1.0, 0.1108], ["Si", 0.3333, 0.3333, 0.1108], ["Si", 0.5, 0.6667, 0.1108], ["Si", 0.5, 0.1667, 0.1108], ["Si", 0.6667, 0.5, 0.1108], ["Si", 0.8333, 0.8333, 0.1108], ["Si", 0.6667, 1.0, 0.1108], ["Si", 0.8333, 0.3333, 0.1108], ["Si", 0.0, 0.6667, 0.1108], ["Si", 0.0, 0.1667, 0.1108], ["C", 0.1667, 0.6667, 0.1247], ["C", 0.3333, 0.0, 0.1247], ["C", 0.1667, 0.1667, 0.1247], ["C", 0.3333, 0.5, 0.1247], ["C", 0.5, 0.8333, 0.1247], ["C", 0.5, 0.3333, 0.1247], ["C", 0.6667, 0.6667, 0.1247], ["C", 0.8333, 0.0, 0.1247], ["C", 0.6667, 0.1667, 0.1247], ["C", 0.8333, 0.5, 0.1247], ["C", 0.0, 0.8333, 0.1247], ["C", 0.0, 0.3333, 0.1247], ["Si", 0.1667, 0.6667, 0.1662], ["Si", 0.3333, 0.0, 0.1662], ["Si", 0.1667, 0.1667, 0.1662], ["Si", 0.3333, 0.5, 0.1662], ["Si", 0.5, 0.8333, 0.1662], ["Si", 0.5, 0.3333, 0.1662], ["Si", 0.6667, 0.6667, 0.1662], ["Si", 0.8333, 0.0, 0.1662], ["Si", 0.6667, 0.1667, 0.1662], ["Si", 0.8333, 0.5, 0.1662], ["Si", 0.0, 0.8333, 0.1662], ["Si", 0.0, 0.3333, 0.1662], ["C", 1.0, 0.5, 0.18], ["C", 0.1667, 0.8333, 0.18], ["C", 0.0, 0.0, 0.18], ["C", 0.1667, 0.3333, 0.18], ["C", 0.3333, 0.6667, 0.18], ["C", 0.3333, 0.1667, 0.18], ["C", 0.5, 0.5, 0.18], ["C", 0.6667, 0.8333, 0.18], ["C", 0.5, 1.0, 0.18], ["C", 0.6667, 0.3333, 0.18], ["C", 0.8333, 0.6667, 0.18], ["C", 0.8333, 0.1667, 0.18], ["Si", 1.0, 0.5, 0.2216], ["Si", 0.1667, 0.8333, 0.2216], ["Si", 0.0, 0.0, 0.2216], ["Si", 0.1667, 0.3333, 0.2216], ["Si", 0.3333, 0.6667, 0.2216], ["Si", 0.3333, 0.1667, 0.2216], ["Si", 0.5, 0.5, 0.2216], ["Si", 0.6667, 0.8333, 0.2216], ["Si", 0.5, 1.0, 0.2216], ["Si", 0.6667, 0.3333, 0.2216], ["Si", 0.8333, 0.6667, 0.2216], ["Si", 0.8333, 0.1667, 0.2216], ["C", 0.1667, 0.6667, 0.2355], ["C", 0.3333, 0.0, 0.2355], ["C", 0.1667, 0.1667, 0.2355], ["C", 0.3333, 0.5, 0.2355], ["C", 0.5, 0.8333, 0.2355], ["C", 0.5, 0.3333, 0.2355], ["C", 0.6667, 0.6667, 0.2355], ["C", 0.8333, 0.0, 0.2355], ["C", 0.6667, 0.1667, 0.2355], ["C", 0.8333, 0.5, 0.2355], ["C", 0.0, 0.8333, 0.2355], ["C", 0.0, 0.3333, 0.2355], ["H", 0.1667, 0.6667, 0.2591], ["H", 0.3333, 0.0, 0.2591], ["H", 0.1667, 0.1667, 0.2591], ["H", 0.3333, 0.5, 0.2591], ["H", 0.5, 0.8333, 0.2591], ["H", 0.5, 0.3333, 0.2591], ["H", 0.6667, 0.6667, 0.2591], ["H", 0.8333, 0.0, 0.2591], ["H", 0.6667, 0.1667, 0.2591], ["H", 0.8333, 0.5, 0.2591], ["H", 0.0, 0.8333, 0.2591], ["H", 0.0, 0.3333, 0.2591], ["O", 0.4732, 0.0224, 0.6417], ["O", 0.432, 0.0154, 0.9002], ["O", 0.7889, 0.8468, 0.6883], ["Ta", 0.6682, 0.6745, 0.6667], ["O", 0.9313, 0.2247, 0.7934], ["O", 0.8234, 0.1555, 0.6389], ["O", 0.6936, 0.5612, 0.695], ["O", 0.7463, 0.8453, 0.8755], ["O", 0.9511, 0.3515, 0.6826], ["O", 0.2448, 0.6343, 0.8715], ["O", 0.6846, 0.9645, 0.8222], ["Ta", 0.8527, 0.0228, 0.668], ["O", 0.0071, 0.1462, 0.6924], ["O", 0.48, 0.6059, 0.6836], ["Ta", 0.1207, 0.3308, 0.7743], ["O", 0.1307, 0.9493, 0.7413], ["Si", 0.2147, 0.0764, 0.7647], ["Ta", 0.7054, 0.7918, 0.9166], ["O", 0.317, 0.1523, 0.6364], ["O", 0.7689, 0.9511, 0.7669], ["O", 0.3773, 0.276, 0.6844], ["O", 0.3895, 0.709, 0.8074], ["Ta", 0.0902, 0.6241, 0.8935], ["O", 0.1703, 0.107, 0.9171], ["O", 0.2256, 0.7652, 0.7548], ["Ta", 0.7484, 0.2635, 0.677], ["O", 0.1997, 0.345, 0.6389], ["O", 0.9126, 0.8809, 0.8287], ["O", 0.1911, 0.2139, 0.7595], ["Ta", 0.4648, 0.4419, 0.8801], ["O", 0.0086, 0.4959, 0.9681], ["O", 0.3903, 0.1366, 0.7595], ["Ta", 0.164, 0.8115, 0.7191], ["O", 0.5105, 0.6379, 0.8488], ["O", 0.2402, 0.3981, 0.8081], ["Ta", 0.3759, 0.0927, 0.6702], ["O", 0.1761, 0.0063, 0.8548], ["O", 0.9658, 0.5859, 0.8622], ["Ta", 0.6651, 0.3895, 0.8058], ["O", 0.708, 0.1754, 0.7501], ["Si", 0.4064, 0.561, 0.9415], ["O", 0.3885, 0.9268, 0.7144], ["Ta", 0.8717, 0.3762, 0.94], ["O", 0.707, 0.3584, 0.964], ["O", 0.2121, 0.4165, 0.6983], ["O", 0.8042, 0.6646, 0.6392], ["Ta", 0.5088, 0.078, 0.7397], ["O", 0.6951, 0.9759, 0.9135], ["O", 0.5463, 0.1744, 0.6966], ["O", 0.3023, 0.6585, 0.639], ["O", 0.5679, 0.4129, 0.8367], ["O", 0.505, 0.949, 0.77], ["Si", 0.9554, 0.7343, 0.9438], ["O", 0.4953, 0.5162, 0.9645], ["O", 0.0263, 0.0207, 0.9657], ["Ta", 0.5925, 0.0626, 0.9238], ["O", 0.8611, 0.5221, 0.81], ["O", 0.979, 0.0104, 0.6387], ["O", 0.9346, 0.5955, 0.9243], ["O", 0.0071, 0.304, 0.7383], ["O", 0.6852, 0.3258, 0.6419], ["Ta", 0.773, 0.542, 0.7305], ["Si", 0.0141, 0.6068, 0.8274], ["Ta", 0.7345, 0.0918, 0.7862], ["O", 0.715, 0.2513, 0.9123], ["O", 0.6568, 0.2114, 0.8068], ["O", 0.0921, 0.7775, 0.8203], ["O", 0.7712, 0.7122, 0.7455], ["O", 0.1125, 0.8098, 0.9622], ["O", 0.0192, 0.5328, 0.6383], ["O", 0.1699, 0.3005, 0.9637], ["Si", 0.6894, 0.7739, 0.7647], ["O", 0.5058, 0.5072, 0.6379], ["Si", 0.0793, 0.9215, 0.8254], ["O", 0.7709, 0.3845, 0.7103], ["Si", 0.1643, 0.6717, 0.6523], ["O", 0.8291, 0.6587, 0.9679], ["O", 0.6691, 0.7077, 0.7979], ["Ta", 0.7042, 0.8108, 0.8353], ["O", 0.9732, 0.6563, 0.7279], ["O", 0.2396, 0.5237, 0.76], ["O", 0.8987, 0.8199, 0.9231], ["O", 0.6755, 0.838, 0.6394], ["Si", 0.0421, 0.3065, 0.7043], ["Ta", 0.3402, 0.4167, 0.6701], ["O", 0.165, 0.6876, 0.687], ["O", 0.3179, 0.1641, 0.9645], ["Ta", 0.2969, 0.5503, 0.8377], ["O", 0.1121, 0.5363, 0.8211], ["O", 0.5301, 0.7223, 0.7503], ["O", 0.2039, 0.9604, 0.6868], ["O", 0.6992, 0.8298, 0.9615], ["O", 0.3558, 0.4384, 0.9157], ["O", 0.4153, 0.2451, 0.8854], ["O", 0.5143, 0.0141, 0.9623], ["O", 0.1722, 0.8157, 0.6372], ["O", 0.0231, 0.4337, 0.9102], ["O", 0.1655, 0.0279, 0.7982], ["Ta", 0.2662, 0.0417, 0.8915], ["Ta", 0.369, 0.721, 0.7678], ["O", 0.1626, 0.8289, 0.9005], ["O", 0.6333, 0.5887, 0.8997], ["O", 0.3139, 0.6149, 0.9624], ["O", 0.288, 0.4016, 0.8618], ["O", 0.7252, 0.0806, 0.6881], ["Si", 0.1711, 0.1549, 0.9512], ["O", 0.5001, 0.7073, 0.9224], ["O", 0.8424, 0.2031, 0.9619], ["O", 0.6563, 0.4299, 0.7649]]}, "definitions": "The barrier for holes is the channel's valence edge less the insulator's, and that for electrons is the insulator's conduction edge less the channel's. By our own rule, the glass's valence edge passes over one filled level for every 20 anions, which in oxides usually puts it 0.2 to 0.7 eV under the highest, and with nitrogen can put it further. Its conduction edge passes over up to as many empty levels that are spread over fewer than ten atoms.", "run_times": ["r²SCAN and HSE06 on the channel's crystal (8 atoms): 8 s on 16 vCPUs (Intel Xeon).", "melt, quench and vibrations of the glass with PET-MAD, 6 runs (104 atoms): 1,249 to 1,874 s each on 4 vCPUs (AMD EPYC, Intel Xeon).", "r²SCAN relaxation of the glass in the DFT code, 6 runs (104 atoms): 142 to 403 s each on 16 vCPUs (AMD EPYC, Intel Xeon).", "levels of the glass in the DFT code, once with HSE06 and twice with dielectric-dependent PBE0, 6 runs (104 atoms): 232 to 567 s each on 16 vCPUs (AMD EPYC, Intel Xeon).", "melt and quench of the insulator on the channel with PET-MAD, 10 runs (277 atoms): 1,370 to 3,305 s each on 16 vCPUs (AMD EPYC).", "r²SCAN relaxation of the stack in the DFT code, 10 runs (373 atoms): 238 to 424 s each on 16 vCPUs (AMD EPYC, Intel Xeon)."]}